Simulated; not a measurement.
{"formula": "C18H14N2", "space_group": "P2_1", "property": "band gap", "method": {"name": "HSE06, without phonons or spin–orbit coupling, but for the values that name the coupling", "program": "dft", "known_error": ""}, "notes": ["HSE06's band edges were sought on its k-mesh, at points where the ground state's bands lie at or near their edges, and where its own levels pointed to a narrower gap. So a place that symmetry doesn't fix is usually taken from those bands, and is only rough.", "Coordinates of k are in the reciprocal axes of the conventional cell."], "structure": {"cell": {"a": 7.58, "b": 5.622, "c": 14.154, "beta": 94.07}, "sites": [["C", "2a", 0.0738, 0, 0.1725], ["C", "2a", 0.1071, 0.1385, 0.0943], ["C", "2a", 0.146, 0.1178, 0.624], ["C", "2a", 0.19, 0.1963, 0.4513], ["C", "2a", 0.1962, 0.3523, 0.1108], ["C", "2a", 0.203, 0.2716, 0.2782], ["C", "2a", 0.2174, 0.2607, 0.5456], ["C", "2a", 0.2436, 0.3407, 0.3778], ["C", "2a", 0.2401, -0.007, 0.7914], ["C", "2a", 0.245, 0.4196, 0.203], ["C", "2a", 0.2473, 0.1559, 0.7179], ["C", "2a", 0.3069, 0.474, 0.5685], ["C", "2a", 0.3194, 0.0399, 0.8811], ["C", "2a", 0.3239, 0.559, 0.4026], ["C", "2a", 0.3403, 0.3692, 0.735], ["C", "2a", 0.3551, 0.6247, 0.4964], ["C", "2a", 0.4106, 0.2523, 0.8974], ["C", "2a", 0.4231, 0.4159, 0.8246], ["H", "2a", 0.0055, 0.8306, 0.1631], ["H", "2a", 0.0087, 0.1737, 0.6315], ["H", "2a", 0.0661, 0.0798, 0.0232], ["H", "2a", 0.1219, 0.0311, 0.4332], ["H", "2a", 0.1388, 0.9288, 0.6059], ["H", "2a", 0.1678, 0.8284, 0.7782], ["H", "2a", 0.2279, 0.466, 0.0524], ["H", "2a", 0.3143, 0.5859, 0.216], ["H", "2a", 0.3085, 0.9114, 0.9374], ["H", "2a", 0.3614, 0.6825, 0.3488], ["H", "2a", 0.4253, 0.6782, 0.6749], ["H", "2a", 0.4195, 0.7922, 0.5144], ["H", "2a", 0.4735, 0.2907, 0.9669], ["H", "2a", 0.4962, 0.5804, 0.8365], ["N", "2a", 0.1198, 0.062, 0.2617], ["N", "2a", 0.3484, 0.5331, 0.6622]], "relaxed_in": "r²SCAN+rVV10", "starting_structure": "a measured one from the Crystallography Open Database"}, "values": {"band_gap_eV": 3.14, "gap_type": "indirect, but nearly direct", "valence_top_at": "near k = (0, 0.27, 0)", "conduction_bottom_at": "near k = (0.44, 0.42, 0.02)", "least_direct_gap_eV": 3.16, "least_direct_gap_at": "near k = (0.44, 0.42, 0.02)", "band_gap_with_spin_orbit_eV": 3.14}, "ground_state": {"method": "r²SCAN+rVV10", "program": "dft", "energy_above_hull_meV_per_atom": 159, "band_gap_eV": 2.5, "magnetic_order": "none"}, "notes_on_the_results": {"notes": ["Spin–orbit coupling doesn't change the gap in r²SCAN on this structure, and so is taken not to change HSE06's."]}, "run_times": {"this_property": ["HSE06 single point with band energies (68 atoms, 18 k-points, bands at 10 k-points): 32 s on 32 vCPUs (AMD EPYC).", "r²SCAN single point, 2 runs (68 atoms): 6 s (18 k-points) and 15 s (64 k-points) on 16 vCPUs (AMD EPYC).", "r²SCAN single point with band energies, 3 runs (68 atoms, 18 k-points): from 15 s (bands at 23 k-points) to 20 s (bands at 48 k-points) on 16 vCPUs (AMD EPYC), summing to 52 s.", "r²SCAN+SOC single point with band energies (68 atoms, 18 k-points, with a search for the band edges over many further k-points): 81 s on 16 vCPUs (AMD EPYC).", "Together these used 58 vCPU-minutes.", "Of these, the runs added for a study of the band edges with spin–orbit coupling (methods run: r²SCAN, r²SCAN+SOC) used 41 vCPU-minutes.", "A calculation may also rest on runs that weren't added for it."]}}